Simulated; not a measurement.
{"series": "Competing phases: rutile TiO₂ with n times 1 La for Ti and 1 interstitial Li, in the lowest arrangement found, stress-free", "what_changes": "the share", "about": "These values are gathered from the members' own records, and the series may have further members that aren't given here. A pair of members is compared in the methods that have both. The methods disagree on it if two put it in opposite orders, each by more than any stated margin, and it's otherwise too close to tell if one is within that margin. Signs are counted likewise. A percentage is null where the mean size is within the margin. Agreement between methods doesn't show that they're right.", "quantities": [{"quantity": "the anatase phase's energy over the rutile one's, in meV per formula unit", "methods_and_checks": [{"for": ["n = 0"], "about": "DFT in VASP at 0 K, in small ordered cells, from structures that the learned potential PET-MAD proposed. Each functional has its own relaxations, but for HSE06, which is on the r²SCAN+rVV10 structures. Of the checks against measurements that bear on such cells, r²SCAN+rVV10 passed none and missed 1, as the members' records say. Every method here puts undoped anatase, brookite and α-PbO₂-type TiO₂ below rutile, though all three are measured to lie above it."}, {"for": ["n = 1 in 16 formula units, Ti₁₅LaLiO₃₂", "n = 1 in 8 formula units, Ti₇LaLiO₁₆", "n = 2 in 8 formula units, Ti₆La₂Li₂O₁₆"], "about": "DFT in VASP at 0 K, in small ordered cells, from structures that the learned potential PET-MAD proposed. Each functional has its own relaxations, but for HSE06, which is on the r²SCAN+rVV10 structures. Of the checks against measurements that bear on such cells, r²SCAN+rVV10 passed none and missed 1, as the members' records say. A doped cell is one arrangement in one shape of cell, either of which can decide the sign of a change. Every method here puts undoped anatase, brookite and α-PbO₂-type TiO₂ below rutile, though all three are measured to lie above it."}], "members": [{"member": "n = 0", "r²SCAN+rVV10": -4.3, "PBEsol": -62.8, "LDA": -34.6, "HSE06": -91.3}, {"member": "n = 1 in 16 formula units, Ti₁₅LaLiO₃₂", "note": "The rutile cell is partly rebuilt, since its framework has 2 bonds that the ideal phase lacks. ", "r²SCAN+rVV10": -22.1, "PBEsol": -76.1, "LDA": -44.9, "HSE06": -118.7}, {"member": "n = 1 in 8 formula units, Ti₇LaLiO₁₆", "note": "As the cell repeats, its added La and Li atoms form endless rows of sites under 4.7 Å apart. The rutile cell is partly rebuilt, since its framework has 1 bond that the ideal phase lacks.", "r²SCAN+rVV10": -28.1, "PBEsol": -51.8, "LDA": -57.8, "HSE06": -69.3}, {"member": "n = 2 in 8 formula units, Ti₆La₂Li₂O₁₆", "note": "As the cell repeats, its added La and Li atoms form endless sheets of sites under 4.7 Å apart, with the arrangement that is lowest in r²SCAN+rVV10. As the cell repeats, its added La and Li atoms form endless rows of sites under 4.7 Å apart, with the arrangement that is lowest in PBEsol and the LDA. The rutile cell ends in a different form in each functional, so their values are for different structures, in which some distances differ by about 1.5 Å or more, even at one volume. The rutile cell is partly rebuilt, since in PBEsol its framework has 4 bonds that the ideal phase lacks. The rutile cell is partly rebuilt, since in the LDA its framework has 7 bonds that the ideal phase lacks. The rutile cell is at the edge of what counts as that phase, since in the LDA its bonds or its shape have changed by more than the search itself allowed. The functionals end in different forms of the rutile cell, whose framework's bonds number 42 in r²SCAN+rVV10, 46 in PBEsol and 51 in the LDA. The anatase cell is partly rebuilt, since its framework has 4 bonds that the ideal phase lacks. HSE06's energy for the rutile cell isn't for the form that r²SCAN+rVV10 kept, but for another of that functional's relaxed forms, which HSE06 puts 20 meV per formula unit lower.", "r²SCAN+rVV10": -160.1, "PBEsol": -161.1, "LDA": -182.0, "HSE06": -169.7}], "agreement": {"margin": 1.5, "all methods": {"on_each_member's_sign": {"agree": 4, "disagree": 0}, "on_each_pair's_order": {"agree": 4, "disagree": 2}}, "PBEsol against r²SCAN+rVV10": {"on_each_member's_sign": {"agree": 4, "disagree": 0}, "on_each_pair's_order": {"agree": 4, "disagree": 2}, "mean_difference": -34.3, "mean_absolute_difference_as_percent_of_the_mean_size": 63.9, "mean_absolute_difference_in_changes_between_members_as_percent_of_their_mean_size": 42.8}, "LDA against r²SCAN+rVV10": {"on_each_member's_sign": {"agree": 4, "disagree": 0}, "on_each_pair's_order": {"agree": 6, "disagree": 0}, "mean_difference": -26.2, "mean_absolute_difference_as_percent_of_the_mean_size": 48.8, "mean_absolute_difference_in_changes_between_members_as_percent_of_their_mean_size": 6.8}, "HSE06 against r²SCAN+rVV10": {"on_each_member's_sign": {"agree": 4, "disagree": 0}, "on_each_pair's_order": {"agree": 4, "disagree": 2}, "mean_difference": -58.6, "mean_absolute_difference_as_percent_of_the_mean_size": 109.2, "mean_absolute_difference_in_changes_between_members_as_percent_of_their_mean_size": 64.8}}}]}